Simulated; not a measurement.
{"formula": "BeMnGa4Se8", "space_group": "P-4", "property": "relaxed structure and formation energy", "method": {"name": "r²SCAN", "program": "dft", "known_error": "On compounds other than oxides and halides in our tests, it missed measured formation enthalpies by 0.06 eV per atom and volumes by 1.6% on average. Its competing phases and elements may have used any of our builds. Put on one zero, their energies agreed within 0.13 meV per atom in nine of ten, but about one magnetic run in fifty ended in another state."}, "notes": ["A learned potential took the relaxation's first steps, and DFT finished it. No distortion of lower symmetry was looked for, except any that an order of spins or orbitals brings, so the crystal may be unstable against one.", "The hull is built from a list of measured and predicted phases of these elements, in the same method. Most of those were relaxed by a learned potential and then loosely by DFT, which in a few left the potential's cell as it was.", "In our tests the cohesive energies of 22 transition metals missed by 0.4 eV per atom on average, and a compound carries its elements' errors in proportion.", "A label such as Ga1 counts that element's sites, in the structure's order.", "Our list of phases has no other structure of this formula, so none was compared.", "Its gap is called direct or indirect in the zone of the magnetic cell, which is twice as large as the crystal's primitive cell and folds its bands.", "r²SCAN can choose the wrong magnetic order, or give one to a crystal that really has none."], "caution": "Some of these results are doubtful; see the notes after them.", "structure": {"cell": {"a": 5.509, "c": 10.943}, "sites": [["Be", "1a", 0, 0, 0], ["Mn", "1d", 0.5, 0.5, 0.5], ["Ga", "1b", 0, 0, 0.5], ["Ga", "1c", 0.5, 0.5, 0], ["Ga", "2g", 0, 0.5, 0.2436], ["Se", "4h", 0.2298, 0.2494, 0.8776], ["Se", "4h", 0.2314, 0.7449, 0.6374]], "relaxed_in": "r²SCAN", "before_relaxation": {"source": "a calculated one, made by putting other elements into a structure from the Materials Project or the Crystallography Open Database and relaxing it with the learned potential PET-OMat", "space_group": "P-4", "cell": {"a": 5.585, "c": 10.952}, "sites": [["Be", "1a", 0, 0, 0], ["Mn", "1d", 0.5, 0.5, 0.5], ["Ga", "1b", 0, 0, 0.5], ["Ga", "1c", 0.5, 0.5, 0], ["Ga", "2g", 0, 0.5, 0.2439], ["Se", "4h", 0.2265, 0.2489, 0.8773], ["Se", "4h", 0.2323, 0.7413, 0.6371]]}}, "values": {"formation_energy_eV_per_atom": -0.771, "energy_above_hull_meV_per_atom": 11, "cohesive_energy_eV_per_atom": 3.53, "band_gap_eV": 2.08, "gap_is_direct": true, "least_direct_gap_eV": 2.08, "density_g_per_cm3": 4.87, "volume_Å3_per_atom": 23.72, "magnetic_order": "antiferromagnetic", "kind_of_order_is_decided_in_this_method": true, "net_moment_μB_per_formula_unit": 0.0, "dimensions_of_bonding": 3, "is_polar": false, "nearest_neighbours_Å": {"Be–Se": 2.3, "Ga–Se": 2.42, "Mn–Se": 2.5}, "neighbours": {"Be": "4 Se at 2.30 Å [BeSe₄ tetrahedron]", "Mn": "4 Se at 2.50 Å [MnSe₄ tetrahedron]", "Ga1, Ga2 and Ga3": "4 Se at 2.42 to 2.43 Å [GaSe₄ tetrahedron, angles 103 to 115°]", "Se1": "1 Be at 2.30 Å and 2 Ga at 2.42 and 2.43 Å", "Se2": "2 Ga at 2.42 Å and 1 Mn at 2.50 Å"}, "shortest_distances_of_other_pairs_Å": {"Be–Ga": 3.83, "Ga–Ga": 3.83, "Mn–Ga": 3.9}, "lowest_mixture_of_other_formulas": [{"formula": "BeGa2Se4", "space_group": "I-4", "share_of_atoms": 0.5, "formation_energy_eV_per_atom": -0.778, "structure_is_by_analogy": true}, {"formula": "MnGa2Se4", "space_group": "I-4", "share_of_atoms": 0.5, "formation_energy_eV_per_atom": -0.787, "structure_is_from": "the Materials Project"}], "energy_above_that_mixture_meV_per_atom": 11}, "notes_on_the_results": {"notes": ["Through its 4 Se, Be shares corners with 8 Ga. Through its 4 Se, Mn shares corners with 8 Ga. Through its 4 Se, Ga1 shares corners with 4 Mn and 4 Ga (Ga–Se–Ga 109°). Through its 4 Se, Ga2 shares corners with 4 Be and 4 Ga (Ga–Se–Ga 104°). Through its 4 Se, Ga3 shares corners with 2 Be, 2 Mn and 4 Ga (Ga–Se–Ga 104 to 109°).", "The formation energy is relative to hcp Be, antiferromagnetic δ-Mn (lower in r²SCAN than its usual form), α-Ga and trigonal Se.", "Without a U, the gap in r²SCAN of a compound with moments on an open d shell can be several times too narrow."]}, "run_times": {"relaxation_and_ground_state": ["The learned potential PET-OMat, first guess at the structure, which DFT may not use (14 atoms): 9 s on 4 vCPUs (AMD EPYC).", "r²SCAN single point, 6 runs (spin-polarised): from 28 s (14 atoms, 36 k-points) to 54 s (28 atoms, 18 k-points, light settings) on 4 vCPUs (Intel Xeon), summing to 3.8 min.", "r²SCAN single point, 4 runs (spin-polarised): from 9 s (28 atoms, 16 k-points, light settings) to 56 s (28 atoms, 64 k-points) on 16 vCPUs, summing to 99 s.", "r²SCAN relaxation (14 atoms, 36 k-points, spin-polarised, 5 steps): 18 s on 16 vCPUs (Intel Xeon).", "r²SCAN single point with band energies, 2 runs (28 atoms, 64 k-points, spin-polarised): 56 s (bands at 6 k-points) and 2.0 min (bands at 50 k-points) on 16 vCPUs (Intel Xeon).", "Together these used 93 vCPU-minutes."]}}